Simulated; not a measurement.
{"formula": "LaWN3", "space_group": "P4mm", "property": "band gap", "method": {"name": "HSE06, without phonons or spin–orbit coupling, but for the values that name the coupling", "program": "dft", "known_error": "In our tests on 27 semiconductors to which it gave under 1 eV, HSE06 missed the measured gap by 0.2 eV on average."}, "notes": ["The change that spin–orbit coupling makes to the gap is from HSE06 made self-consistent with it."], "caution": "The crystal's structure or ground state is in some doubt; see the notes after the results.", "values": {"band_gap_eV": 0.07, "gap_type": "indirect", "valence_top_at": "A", "conduction_bottom_at": "Γ", "least_direct_gap_eV": 0.63, "least_direct_gap_at": "Z", "band_gap_with_spin_orbit_eV": 0.08, "least_direct_gap_with_spin_orbit_eV": 0.49}, "measured": ["Measured on LaWN3 (R3c): band gap 1.2 eV (powder).", "Measured on LaWN3 (R3c): smallest direct gap 2.2 eV (powder)."], "structure": {"cell": {"a": 3.908, "c": 4.402}, "sites": [["La", "1a", 0, 0, 0], ["W", "1b", 0.5, 0.5, 0.4649], ["N", "1b", 0.5, 0.5, 0.8723], ["N", "2c", 0.5, 0, 0.3683]], "relaxed_in": "r²SCAN", "starting_structure": "a calculated one from the Materials Project"}, "ground_state": {"method": "r²SCAN", "program": "dft", "energy_above_hull_meV_per_atom": 18, "band_gap_eV": 0.0, "band_gap_with_spin_orbit_eV": 0.0, "magnetic_order": "none"}, "notes_on_the_results": {"notes": ["The remaining notes are on the crystal's structure and ground state.", "The crystal lies 18 meV per atom above another structure of this formula, one from the Materials Project in space group R3c.", "The ground state's bands, in r²SCAN, touch or overlap only slightly, and that functional can close a real gap."]}, "run_times": {"this_property": ["HSE06 single point with band energies, 2 runs (5 atoms, 216 k-points, bands at 3 k-points): 11 to 19 s each on 16 vCPUs (Intel Xeon).", "HSE06 single point (5 atoms, 216 k-points): 12 s on 16 vCPUs (Intel Xeon).", "HSE06+SOC single point with band energies, 2 runs (5 atoms, 216 k-points): 71 s (bands at 2 k-points) and 2.2 min (bands at 3 k-points) on 16 vCPUs (Intel Xeon).", "Together these used 66 vCPU-minutes."]}}